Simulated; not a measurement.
{"material": "amorphous Si₆₁Ba₃₉ oxide", "nominal_atomic_percent": {"Ba": 14.94, "O": 61.69, "Si": 23.37}, "how_its_cells_were_made": "The learned potential PET-MAD-S 1.6 cooled 6 melts of about 100 atoms (starting temperature 3900 to 4500 K) at 86 to 98 K/ps, with its pressure corrected to DFT's, to 45% of their starting temperature, and then to 300 K in a few ps. VASP, in r²SCAN+rVV10 without spin, then relaxed each glass's atoms and volume at 0 K. Springs kept the hot anions from pairing. So fast a quench leaves more disorder than a real glass has, and the composition may really crystallise or unmix.", "cell": "Number 2 of 6. One cell's values scatter about the glass's.", "atoms_in_the_cell": {"Ba": 15, "O": 63, "Si": 24}, "structure": {"method": "A learned potential's quench, last relaxed in r²SCAN+rVV10 by our DFT code.", "cubic_cell_side_angstrom": 11.804, "positions_angstrom": {"Ba": [[1.77, 9.42, 6.4], [6.25, 11.77, 11.69], [6.27, 1.43, 6.88], [9.07, 2.52, 9.81], [3.49, 8.81, 11.72], [6.74, 5.66, 10.79], [10.89, 10.56, 11.21], [9.57, 7.8, 8.21], [4.45, 2.58, 3.1], [8.15, 8.48, 1.37], [5.74, 8.23, 6.72], [7.34, 5.17, 3.75], [2.33, 6.69, 3.48], [2.06, 4.39, 0.0], [0.25, 1.13, 3.39]], "O": [[2.04, 2.35, 1.6], [1.04, 8.89, 10.89], [10.37, 6.86, 0.52], [1.83, 4.74, 8.99], [1.77, 3.22, 6.92], [1.67, 0.71, 8.52], [3.39, 4.53, 5.3], [6.9, 7.72, 9.06], [3.94, 10.39, 2.9], [2.0, 11.49, 1.5], [4.24, 1.13, 0.9], [10.36, 2.41, 1.3], [7.01, 10.71, 2.05], [3.76, 8.5, 4.85], [7.01, 0.24, 4.44], [11.62, 5.0, 7.28], [0.36, 8.34, 8.37], [5.77, 5.67, 5.87], [10.42, 8.65, 5.25], [2.07, 1.09, 11.09], [0.05, 2.84, 8.85], [10.12, 4.91, 2.2], [4.72, 3.68, 7.39], [10.34, 11.66, 1.73], [3.62, 2.34, 9.38], [6.2, 8.93, 11.4], [4.25, 4.91, 9.67], [10.85, 4.42, 11.52], [1.48, 10.78, 4.03], [3.64, 6.08, 7.42], [8.66, 0.86, 11.71], [8.34, 3.93, 0.37], [9.26, 5.92, 10.0], [7.09, 2.74, 4.57], [0.81, 5.75, 1.59], [1.03, 6.92, 5.73], [8.14, 9.13, 6.51], [1.99, 8.88, 2.11], [11.11, 7.27, 3.07], [10.91, 0.51, 9.41], [8.64, 10.13, 4.03], [8.29, 1.51, 2.51], [6.06, 9.55, 4.22], [8.56, 9.41, 10.29], [11.38, 1.2, 6.84], [8.74, 1.35, 7.44], [9.96, 11.01, 6.18], [2.51, 7.07, 9.69], [4.73, 11.4, 7.23], [4.13, 6.3, 0.46], [9.46, 1.41, 4.89], [0.06, 6.47, 10.2], [3.89, 11.53, 9.77], [4.81, 7.89, 2.5], [6.17, 10.34, 9.21], [6.67, 6.37, 1.46], [8.58, 7.32, 3.79], [3.84, 9.2, 8.42], [4.72, 5.17, 2.79], [0.76, 4.45, 4.87], [2.35, 2.28, 4.49], [6.22, 3.05, 9.48], [10.36, 6.01, 5.28]], "Si": [[5.08, 6.38, 1.76], [9.2, 9.73, 5.51], [4.76, 3.44, 9.03], [6.99, 9.06, 9.98], [3.07, 5.8, 8.9], [10.06, 7.33, 4.34], [9.38, 1.05, 1.33], [2.26, 10.32, 2.71], [9.82, 0.81, 6.42], [0.83, 3.97, 8.0], [0.08, 5.67, 5.79], [11.13, 6.19, 1.85], [10.53, 5.94, 10.93], [2.05, 3.55, 5.36], [2.64, 1.06, 0.86], [4.46, 5.02, 6.44], [2.82, 0.94, 9.66], [4.6, 9.08, 3.62], [9.81, 3.9, 0.93], [7.14, 10.62, 3.62], [8.01, 1.53, 4.09], [0.1, 1.22, 8.42], [4.62, 10.57, 8.58], [0.96, 7.8, 9.74]]}}, "density": {"method": "The volume that VASP's r²SCAN+rVV10 gave after the learned potential's quench.", "known_error": "It was 4% from the measured density (root mean square) in 45 oxide glasses and dense films.", "g_per_cm3": 3.78}, "thermal_conductivity": {"method": "Calculated by the harmonic theory of Allen and Feldman, in r²SCAN+rVV10 without spin, by our plane-wave PAW DFT code. That relaxed the cell's atoms again at its volume, to 0.003 eV/Å, and found its force constants by perturbation theory, at 500 eV and Γ. They were interpolated to 4×4×4 wavevectors, with the long-ranged forces of the Born charges. A mode's diffusivity sums its couplings to the others by the heat flux, and we gave that sum's delta function a Gaussian's standard deviation of 1.2 meV, which is four spacings of the lower half of the modes. The modes have Bose–Einstein statistics, and the structure is frozen at every temperature. Anharmonicity, the long free paths of sound waves, any electrons' heat and a film's interfaces are left out.", "known_error": "It usually reads low, and it failed its check on films. For about 55 bulk oxide glasses at room temperature, it gave a median 0.8 of the measured value, and 0.65 to 1.1 for eight in ten. About a quarter of those were measured as diffusivities, which we multiplied by our own heat capacities. For 19 oxide and nitride films the median was 0.8 too, but that range was 0.5 to 1.6, and it predicted the changes between one laboratory's films no better than assuming none. In–Zn and In–Ga–Zn oxides read 0.45 to 0.75, and no oxide of Hf or Zr could be checked. Other temperatures are nearly unchecked, and the cold values can be much lower still, as Si₃N₄'s was at 100 K.", "at_300_k_w_per_m_k": 0.452, "along_x_y_and_z_at_300_k_w_per_m_k": [0.417, 0.473, 0.468], "by_temperature_w_per_m_k": {"100 K": 0.279, "150 K": 0.345, "200 K": 0.391, "250 K": 0.426, "300 K": 0.452, "400 K": 0.49, "500 K": 0.515, "600 K": 0.532}}, "dielectric_response": {"method": "Perturbation theory in r²SCAN+rVV10 by our DFT code, on a shifted 2×2×2 mesh, with the ions' part from the harmonic modes at Γ. One soft mode can dominate that part in a cell.", "known_error": "These weren't themselves checked against measurements. In 356 oxide cells both constants were a median 2% above those of a method in VASP, whose static constant erred by about 25% against measured oxides. That one was 1.6 to 1.8 times too high for five of nine films with much La or Zr, and only 0.4 to 0.6 of the four highest measured constants, those of Nb₂O₅, SrTa₂O₆, LaLuO₃ and a bismuth borate.", "electronic_dielectric_constant": 2.65, "static_dielectric_constant": 8.16, "mean_born_charges_e": {"Ba": 2.6, "O": -1.78, "Si": 3.06}}, "run_times": ["r²SCAN+rVV10 relaxation, perturbation theory with a field and Allen–Feldman sums in our DFT code (102 atoms): 510 s on 16 vCPUs (AMD EPYC)."]}